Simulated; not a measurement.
{"subject": "Segregation of Ag in place of Al to the (101)[010] symmetric tilt boundary of CuAl2 (θ phase)", "series": ["Guests in place of Al at the (101)[010] symmetric tilt boundary of CuAl2 (θ phase), in which the guest changes", "Ag in place of Al at the grain boundaries of CuAl2 (θ phase), in which the boundary changes"], "method": "Plane-wave PAW r²SCAN, at a cutoff of 450 eV, with no spin–orbit coupling, zero-point energy or entropy. The periodic cell has 168 sites and one guest for every 0.92 nm² of the boundary, 9.8 Å from its images. Its size is fixed, and its second boundary, whose atoms are held, is 13.3 Å away. The learned potential PET-MAD proposed forms at the boundary from 42 starts. r²SCAN relaxed 6 of those forms, mostly the likeliest to be lowest. The perfect crystal, in a cell of 96 sites, was searched likewise. Throughout, the perfect crystal included, the guest replaces one Al atom. It may prefer another sort of site, which isn't compared here. A guest beside a vacancy wasn't tried, and a large one may lie lower there. Relaxations ran to 0.015 eV/Å, looser than the program's default, on 4 k-points with a Gaussian smearing of 0.25 eV. Each energy is a single point on 23 k-points, at a smearing of 0.15 eV, with a search for lower electronic states, extrapolated to no smearing. In those the program solves a few k-points and interpolates to the rest, which isn't its default, and the search's trials take a coarser mesh. The other cells' meshes are about as dense. The other methods are such single points on r²SCAN's lowest structures, scaled to their own volume of CuAl2: PBEsol (360 eV, lengths × 1.0011) and RPBE (360 eV, lengths × 1.0199). Neighbours are an element's atoms up to 1.25 times as far as its nearest. A segregation energy is a form's energy less that of the guest's lowest form in the perfect crystal, so a negative one means that the boundary binds it. Whether the guest would dissolve or precipitate isn't tested.", "known_errors": "In our tests on 6 cases in conducting compounds, twice the area moved the lowest segregation energy by 0.03 eV on average (3% of the mean size, and at most 0.05 eV), and the change in the work of separation by 0.02 eV on average (2% of the mean size, and at most 0.03 eV). Harder searches on other potentials found a form over 0.05 eV lower, in the bulk or at the boundary, in 1 of 20 random cases, and on the faces in 1 of 20. The wider cells were of NiAl, RuAl and TiN, the searches were in those, ZrN and TaN, and neither had a silicide or an antisite.", "lab_check": "Too few measurements could be compared to pass or fail our segregation energies in conducting compounds. Against the only one, a loosely measured free energy in NiAl, r²SCAN bound the guest too strongly, by 438% of the measured size.", "clean_boundary": {"method": "r²SCAN", "crystal": "θ phase", "disorientation_deg": 77.37, "energy_J_m2": 0.232, "excess_volume_A": 0.16, "work_of_separation_J_m2": 2.21, "roomiest_hole_radius_A": 1.97, "roomiest_hole_radius_in_the_bulk_A": 1.85, "repeat_in_coincidence_cells": 1, "found_by": "A search of 2,770 trials on interatomic potentials, ranked by the learned PET-MAD, varied the grains' slide, the boundary's number of atoms and its repeat, at the crystal's composition. r²SCAN relaxed the lowest candidates, and this is the lowest of those that ended soundly, or the simplest that ties with it. Another form lies within 3% of its energy."}, "in_the_perfect_crystal": [{"form": "in place of Al", "r²SCAN": {"site_without_the_guest": {"neighbours": "4 Cu at a mean 2.56 Å and 11 Al at a mean 3.04 Å", "Voronoi_volume_A3": 15.6}, "guest_to_neighbours_A": {"Cu": [2.67, 2.67, 2.67, 2.67], "Al": [2.67, 2.87, 2.87, 3.01, 3.01, 3.01, 3.02, 3.16, 3.16, 3.29, 3.29]}, "guest_Voronoi_volume_A3": 16.1, "largest_move_of_the_host_A": 0.09, "guest_Bader_charge_e": -0.59}}], "at_the_boundary": [{"form": "in place of Al, on the plane (the roomiest site)", "such_places_per_nm2": 4.34, "r²SCAN": {"site_without_the_guest": {"neighbours": "4 Cu at a mean 2.61 Å and 13 Al at a mean 3.23 Å", "Voronoi_volume_A3": 17.3}, "guest_to_neighbours_A": {"Cu": [2.61, 2.64, 2.89, 2.89], "Al": [2.82, 2.82, 2.86, 2.96, 3.1, 3.1, 3.19, 3.38, 3.38, 3.48, 3.48, 3.52]}, "guest_Voronoi_volume_A3": 17.7, "largest_move_of_the_host_A": 0.12, "guest_Bader_charge_e": -0.54, "segregation_energy_eV": -0.26}}, {"form": "in place of Al, 1.6 Å from the plane", "such_places_per_nm2": 8.67, "r²SCAN": {"site_without_the_guest": {"neighbours": "4 Cu at a mean 2.58 Å and 11 Al at a mean 3.07 Å", "Voronoi_volume_A3": 16.3}, "guest_off_that_site_A": 0.31, "guest_to_neighbours_A": {"Cu": [2.72, 2.74, 2.74, 2.78], "Al": [2.84, 2.84, 2.86, 2.93, 2.93, 2.96, 3.08, 3.12, 3.18, 3.45, 3.53]}, "guest_Voronoi_volume_A3": 16.9, "largest_move_of_the_host_A": 0.23, "guest_Bader_charge_e": -0.48, "segregation_energy_eV": -0.24}}, {"form": "in place of Al, 2.4 Å from the plane", "such_places_per_nm2": 8.67, "r²SCAN": {"site_without_the_guest": {"neighbours": "4 Cu at a mean 2.59 Å and 9 Al at a mean 2.98 Å", "Voronoi_volume_A3": 15.8}, "guest_to_neighbours_A": {"Cu": [2.63, 2.69, 2.76, 2.77], "Al": [2.64, 2.66, 2.89, 2.94, 2.98, 3.02, 3.15, 3.15]}, "guest_Voronoi_volume_A3": 16.4, "largest_move_of_the_host_A": 0.11, "guest_Bader_charge_e": -0.67, "segregation_energy_eV": -0.14}}, {"form": "in place of Al, on the plane (the tightest site)", "such_places_per_nm2": 4.34, "r²SCAN": {"site_without_the_guest": {"neighbours": "4 Cu at a mean 2.48 Å and 9 Al at a mean 2.94 Å", "Voronoi_volume_A3": 14.5}, "guest_off_that_site_A": 0.57, "guest_to_neighbours_A": {"Cu": [2.56, 2.56, 2.64, 2.94], "Al": [2.62, 2.62, 2.65, 2.67, 2.67, 2.93]}, "guest_Voronoi_volume_A3": 15.0, "largest_move_of_the_host_A": 0.18, "guest_Bader_charge_e": -1.32, "segregation_energy_eV": -0.07}}, {"form": "in place of Al, 3.5 Å from the plane", "such_places_per_nm2": 8.67, "r²SCAN": {"site_without_the_guest": {"neighbours": "4 Cu at a mean 2.54 Å and 10 Al at a mean 3.04 Å", "Voronoi_volume_A3": 15.7}, "guest_to_neighbours_A": {"Al": [2.61, 2.83, 2.87, 3.01, 3.01, 3.03, 3.15, 3.21], "Cu": [2.65, 2.65, 2.65, 2.67]}, "guest_Voronoi_volume_A3": 16.2, "largest_move_of_the_host_A": 0.11, "guest_Bader_charge_e": -0.66, "segregation_energy_eV": -0.05}}], "lowest_form": {"segregation_energy_eV": {"r²SCAN": -0.26, "PBEsol": -0.22, "RPBE": -0.28}, "agreement": "The methods agree on the sign. In r²SCAN, PBEsol and RPBE the boundary binds the guest. They span 0.06 eV, or 21% of the largest."}, "cohesion": {"method": "The cell is parted at the weakest cut that was found for the clean boundary (others may be as weak) by 13 Å of vacuum, with a dipole correction, and relaxed. The change in the work of separation is the guest's energy on the faces less that in its lowest form at the boundary (Rice and Wang's measure), so a positive one strengthens it and a negative one embrittles it. This is ideal brittle parting, with no plasticity, and it matters only as far as the guest gathers there. r²SCAN relaxed 6 of the potential's forms on the faces.", "lab_check": "Too few measurements could be compared to pass or fail our changes to cohesion in conducting compounds. r²SCAN had the right sign for 0 of 2 guests that mechanical tests find to strengthen NiAl's boundaries, or for 2 of 2 with the guest left where the cut finds it. No other compound was checked.", "with_the_guest_in_its_lowest_form_on_or_just_under_either_face": {"form": "in place of Al, 0.4 Å beneath the outermost plane of a face that ends in Al and Cu, though open to the vacuum", "r²SCAN": {"site_without_the_guest": {"neighbours": "3 Cu at a mean 2.53 Å and 7 Al at a mean 3.00 Å"}, "guest_to_neighbours_A": {"Cu": [2.64, 2.67, 2.7], "Al": [2.74, 2.77, 2.85, 3.23, 3.27, 3.28, 3.28, 3.36]}, "largest_move_of_the_host_A": 0.21, "guest_Bader_charge_e": -0.47, "change_in_work_function_eV": 0.03, "segregation_energy_eV": -0.13}, "change_in_work_of_separation_eV_per_guest": {"r²SCAN": 0.13, "PBEsol": 0.08, "RPBE": 0.01}, "at_this_coverage": {"r²SCAN": {"J_m2": 0.02, "percent_of_the_clean_work": 1.0}}, "agreement": "In r²SCAN and PBEsol it raises the work of separation of the boundary. In RPBE the value is within 0.05 eV of zero. They span 0.12 eV, or 92% of the largest."}, "with_the_guest_left_where_that_cut_finds_it": "the same form"}, "structure": {"about": "The lowest form at the boundary, relaxed in r²SCAN, in Å, from the guest outwards. The boundary is normal to z.", "cell": [[9.002, -3.842, 0.0], [6.001, 7.685, 0.0], [0.0, 0.0, 26.559]], "atoms": "Ag 0.00 0.00 0.00; Cu 0.92 -2.45 0.00; Cu -2.17 1.50 0.00; Al 1.86 1.41 1.58; Al 1.86 1.41 -1.58; Al -0.09 2.86 0.00; Cu -2.09 -0.04 -1.99; Cu -2.09 -0.04 1.99; Al 2.83 -0.89 0.00; Al -1.12 -2.43 -1.57; Al -1.12 -2.43 1.57; Al -3.03 -0.99 0.00; Al 1.81 -1.60 2.36; Al 1.81 -1.60 -2.37; Al -1.20 2.25 2.37; Al -1.20 2.25 -2.37; Al -0.06 -0.09 3.52; Al -0.06 -0.09 -3.52; Cu 3.89 1.50 0.00; Cu 0.95 3.79 1.96; Cu 0.95 3.79 -1.96; Cu 3.94 -0.05 1.96; Cu 3.95 -0.05 -1.95; Cu 0.95 -3.92 -1.97; Cu 0.95 -3.92 1.97; Cu 0.91 2.25 3.82; Cu 0.91 2.25 -3.82; Cu -2.09 -1.59 3.82; Cu -2.09 -1.59 -3.82; Al -4.18 1.39 1.56; Al -4.18 1.39 -1.55; Al 2.85 3.74 0.01; Al -0.04 -4.85 0.00; Al 2.88 -3.97 0.01; Al -4.18 -1.60 2.35; Al -4.18 -1.60 -2.35; Al 2.94 0.75 4.17; Al 2.95 0.75 -4.17; Al -0.05 -3.09 -4.18; Al -0.05 -3.09 4.18; Al -3.05 0.76 -4.19; Al -3.06 0.76 4.19; Al -1.14 5.22 1.58; Al -1.14 5.22 -1.58; Cu -5.11 -2.37 0.00; Cu 3.91 -1.59 -3.81; Cu 3.91 -1.59 3.81; Al 4.81 2.26 -2.37; Al 4.82 2.26 2.36; Cu 0.90 0.76 5.71; Cu 0.91 0.76 -5.71; Al 5.83 -0.10 0.01; Al 1.86 -1.59 5.37; Al 1.86 -1.59 -5.37; Al 2.95 3.76 3.50; Al 2.95 3.76 -3.51; Al -1.13 2.26 5.38; Al -1.14 2.26 -5.38; Al -3.06 3.76 3.51; Al -3.06 3.76 -3.51; Al -1.14 -0.74 6.05; Al -1.15 -0.74 -6.05; Al -0.05 4.59 4.18; Al -0.04 4.60 -4.18; Cu 0.91 -5.44 3.82; Cu 0.91 -5.44 -3.82; Cu -2.10 -3.09 5.70; Cu -2.10 -3.08 -5.71; Al -4.14 -1.59 5.37; Al -4.14 -1.59 -5.37; Al -6.05 -0.09 3.51; Al -6.05 -0.09 -3.51; Al 1.85 3.10 6.04; Al 1.85 3.10 -6.04; Al 4.86 2.25 -5.38; Al 4.86 2.25 5.37; Cu -2.10 4.60 5.70; Cu -2.09 4.60 -5.71; Cu 0.90 -0.75 7.58; Cu 0.90 -0.75 -7.59; Cu -5.10 0.76 5.70; Cu -5.10 0.76 -5.71; Al 4.86 -0.74 6.04; Al 4.86 -0.74 -6.04; Al 1.85 -4.58 6.05; Al 1.85 -4.58 -6.05; Al 2.94 0.75 7.24; Al 2.95 0.75 -7.24; Al -0.06 -3.09 7.24; Al -0.06 -3.09 -7.24; Al -3.06 0.76 7.23; Al -3.06 0.75 -7.24; Al -0.06 1.60 7.91; Al -0.06 1.60 -7.92; Cu -2.11 3.10 7.58; Cu -2.11 3.10 -7.58; Al -0.06 4.60 7.24; Al -0.05 4.60 -7.25; Al 2.94 -2.24 7.91; Al 2.94 -2.24 -7.92; Al -3.06 -2.24 7.91; Al -3.06 -2.24 -7.92; Cu 3.89 3.10 7.58; Cu 3.89 3.10 -7.58; Cu -5.11 -0.74 7.58; Cu -5.11 -0.75 -7.58; Al -1.15 -0.74 9.10; Al -1.15 -0.75 -9.11; Cu 0.89 -2.24 9.47; Cu 0.89 -2.24 -9.47; Al 1.85 3.10 9.10; Al 1.85 3.10 -9.11; Cu -2.11 1.60 9.46; Cu -2.11 1.60 -9.47; Al 1.86 0.09 9.78; Al 1.86 0.09 -9.78; Al 5.94 1.60 7.91; Al 5.94 1.60 -7.92; Al 4.86 -0.74 9.10; Al 4.85 -0.74 -9.11; Cu 3.89 1.60 9.47; Al 1.85 -4.59 9.10; Al 1.85 -4.59 -9.11; Cu 3.89 1.60 -9.47; Al -1.14 -3.75 9.77; Al -1.14 -3.75 -9.78; Al -1.14 3.93 9.77; Al -1.14 3.94 -9.78; Al -4.14 0.09 9.78; Al -4.14 0.09 -9.78; Cu -5.11 -2.24 9.47; Cu -5.11 -2.24 -9.47; Al -0.01 1.60 10.91; Al -0.01 1.60 -10.92; Cu -2.14 0.07 11.32; Cu -2.14 0.07 -11.33; Al 2.99 -2.24 10.91; Al -3.01 -2.24 10.91; Al 2.99 -2.24 -10.92; Al -3.01 -2.24 -10.92; Al -0.04 -1.38 11.71; Al -0.04 -1.38 -11.71; Cu 3.86 0.07 11.32; Cu 0.86 -3.78 11.32; Cu 3.86 0.07 -11.33; Cu 0.86 -3.78 -11.33; Cu 0.86 3.91 11.32; Cu 0.86 3.91 -11.33; Al 2.96 2.46 11.71; Al 2.96 2.46 -11.71; Al -3.04 2.46 11.71; Al -3.04 2.46 -11.71; Al 6.00 1.60 10.91; Al 5.99 1.60 -10.92; Al -6.04 -1.38 11.71; Al -6.04 -1.38 -11.71; Al -1.10 0.98 13.28; Al 1.97 0.11 13.28; Cu -2.06 -1.48 13.28; Cu 0.94 2.37 13.28; Al 1.90 -2.86 13.28; Al -1.03 -3.73 13.28; Al -4.03 0.11 13.28; Al -1.03 3.95 13.28; Cu 3.94 -1.48 13.28; Al 4.90 0.98 13.28; Al -4.10 -2.86 13.28; Cu 0.94 -5.32 13.28"}, "run_times": ["relaxations with the learned potential PET-MAD, which propose the guest's sites, 3 runs (96 to 168 atoms): 73 to 143 s each on 16 vCPUs (AMD EPYC, Intel Xeon).", "r²SCAN relaxation, 18 runs (96 to 168 atoms): 84 to 455 s each on 8 vCPUs (AMD EPYC, Intel Xeon).", "r²SCAN single point, with a search for lower electronic states, in the DFT code, 2 runs (96 atoms): 338 to 375 s each on 8 vCPUs (AMD EPYC).", "PBEsol stresses of the perfect crystal, for its lattice, in the DFT code (6 atoms): 51 s on 16 vCPUs (AMD EPYC).", "PBEsol single point, with a search for lower electronic states, in the DFT code, 2 runs (96 atoms): 158 to 305 s each on 8 vCPUs (AMD EPYC, Intel Xeon).", "RPBE stresses of the perfect crystal, for its lattice, in the DFT code (6 atoms): 49 s on 16 vCPUs (AMD EPYC).", "RPBE single point, with a search for lower electronic states, in the DFT code, 2 runs (96 atoms): 138 to 330 s each on 8 vCPUs (AMD EPYC, Intel Xeon).", "r²SCAN single point, with a search for lower electronic states, in the DFT code, 9 runs (168 atoms): 26 to 44 s each on one H200.", "PBEsol single point, with a search for lower electronic states, in the DFT code, 4 runs (168 atoms): 16 to 24 s each on one H200.", "RPBE single point, with a search for lower electronic states, in the DFT code, 4 runs (168 atoms): 18 to 35 s each on one H200."]}